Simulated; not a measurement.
{"formula": "CaFeBN", "space_group": "P4/nmm", "property": "orbital make-up of the electronic states", "method": {"name": "r²SCAN, with Löwdin's projections of the states", "program": "our DFT code", "known_error": "In our tests on 61 crystals, our DFT code and VASP agreed within 0.05 eV on a centre and 1 point on a share nine times in ten, but another choice of orbitals often changes a share by 10 to 60% of itself, and typically moves a centre by 0.1 eV, or by 0.3 for an early metal's d and 0.7 for a metal's p."}, "notes": ["Our DFT code projects the states on free atoms' orbitals, made orthogonal by Löwdin's method, and our own script averages over energy, so counts and shares are approximate.", "A shell's centre is the mean energy of the middle 80% of its filled states, over all its element's atoms, and its marks are the means around their 10% and 90% points. Its count includes its share of the bonds, so a formally empty shell has one too.", "What a shell has below the lowest energy that is counted, as in the 2s bands of N, O and F, is left out, so its count can be short.", "Energies are from the Fermi level, and states are counted down to −12 eV. A shell may have gaps between its marks, so its centre is a mean and needn't be a level. Weight in a distant band can pull a mark far out, and the centre too.", "Densities of states are of both spins, and are converged to about 5%, except beside narrow peaks and in dips. Those at the Fermi level are averaged over about 0.1 eV, so beside a steep edge they take in its tail.", "The rest of the states lies in shells that aren't named, such as most elements' outer s, or in no orbital, as between the atoms. Most metals' empty p shells aren't projected on, so their neighbours' counts and shares take in part of that weight.", "The empty d shell of Ca is projected on for the shares, and not for the counts.", "The d shell of Ca is wide enough to take in part of the neighbours' states, so its weight at the Fermi level can be too high.", "The remaining notes are on the crystal's structure and ground state.", "r²SCAN can give a metal moments that are too large, or that the real one lacks, and can choose the wrong order."], "caution": "The crystal's structure or ground state is in some doubt; see the notes after the results.", "values": {"filled_shells": {"Fe 3d": {"electrons_per_atom": 6.8, "centre_eV": -2.22, "lower_mark_eV": -4.5, "upper_mark_eV": -0.6}, "B 2p": {"electrons_per_atom": 2.2, "centre_eV": -4.41, "lower_mark_eV": -6.6, "upper_mark_eV": -1.8}, "N 2p": {"electrons_per_atom": 4.4, "centre_eV": -4.0, "lower_mark_eV": -6.1, "upper_mark_eV": -1.6}}, "states_at_the_fermi_level_per_eV_per_atom": 0.29, "mean_states_per_eV_per_atom_in_ranges_from_the_fermi_level": {"−1.5 to 0 eV": 0.47, "−0.3 to 0 eV": 0.38, "0 to 0.3 eV": 0.35, "0 to 1.5 eV": 0.3}, "shares_at_the_fermi_level_percent": {"Fe 3d": 61, "N 2p": 15, "B 2p": 11, "Ca 3d": 7, "the rest": 6}, "states_at_the_fermi_level_per_eV_per_atom_of_its_element": {"Ca 3d": 0.076, "Fe 3d": 0.71, "B 2p": 0.13, "N 2p": 0.17}}, "structure": {"origin_choice": 2, "cell": {"a": 3.475, "c": 8.02}, "sites": [["Ca", "2c", 0.25, 0.25, 0.346], ["Fe", "2a", 0.75, 0.25, 0], ["B", "2c", 0.25, 0.25, 0.8222], ["N", "2c", 0.25, 0.25, 0.6519]], "relaxed_in": "r²SCAN", "starting_structure": "a calculated one from the Alexandria database"}, "ground_state": {"method": "r²SCAN", "program": "our DFT code", "energy_above_hull_meV_per_atom": 95, "magnetic_order": "ferromagnetic"}, "notes_on_the_results": {"notes": ["Within 1.5 eV of the Fermi level the density of states, per eV and atom and averaged over about 0.1 eV, is highest (0.60) at −0.35 eV. It stays above half of that from −0.88 to −0.12 eV. Within 1.5 eV of the Fermi level it is lowest (0.20) at +1.35 eV.", "The remaining notes are on the crystal's structure and ground state.", "Without a U, r²SCAN may turn an insulating nitride with moments into a metal: in our tests HSE06 opened a gap of over 0.3 eV in 12 of 40 such metals."]}, "run_times": {"this_property": ["Our DFT code, r²SCAN single point with density of states, 4 runs (8 atoms, 2,888-point k-mesh for the density of states, spin-polarised): from 18 s to 28 s (both of those: 500 k-points) on 16 vCPUs, summing to 96 s.", "Of these, the runs added for the analysis of the shells (methods run: r²SCAN) used 14 vCPU-minutes.", "Of these, the runs added for the analysis of the Fermi level (methods run: r²SCAN) used 11 vCPU-minutes.", "A calculation may also rest on runs that weren't added for it."]}}